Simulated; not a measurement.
{"formula": "Zr2SnC", "space_group": "P6_3/mmc", "property": "the elastic constants, and the bulk, shear and Young's moduli, in HSE06", "method": {"name": "small strains in HSE06, starting from the crystal as relaxed in HSE06", "program": "dft", "run_in": "HSE06", "as_run": ["The DFT code strained the relaxed crystal in HSE06. Its stresses are corrected for a coarse k-mesh by runs of r²SCAN. r²SCAN has next to no gap there, so a second coarse mesh checks that correction."], "in_general": "The crystal is relaxed in HSE06, with D3 dispersion if its ground state is in HSE06+D3 or has layers, chains or molecules, and strained slightly along each independent direction, in its magnetic order. Each cell's atoms are relaxed on a coarse k-mesh, and r²SCAN's change of stress on a fine one corrects for that, except in magnetic, correlated or nearly gapless insulators. The moduli are Hill's means at 0 K. The DFT code relaxes the crystal and each strained cell's atoms, and gives the stresses. Our own scripts combine them and fit the constants.", "caveats": ["Those differ slightly, which adds to the error of any difference between the runs, and can by itself fail a check."]}, "structure": {"cell": {"a": 3.35, "c": 14.702}, "sites": [["Zr", "4f", "1/3", "2/3", 0.5847], ["Sn", "2c", "1/3", "2/3", 0.25], ["C", "2a", 0, 0, 0]], "relaxed_in": "HSE06", "starting_structure": "a calculated one from the Materials Project"}, "values": {"bulk_modulus_in_HSE06_in_GPa": 138, "shear_modulus_in_HSE06_in_GPa": 90, "Young's_modulus_in_HSE06_in_GPa": 221}, "notes_on_the_results": {"notes": ["The DFT code strained the relaxed crystal in HSE06. Its stresses are corrected for a coarse k-mesh by runs of r²SCAN. r²SCAN has next to no gap there, so a second coarse mesh checks that correction.", "Elastic constants in GPa (atoms relaxed under strains of about 2%, x along a and y in the plane of a and b): C₁₁ = 249, C₁₂ = 68.0, C₁₃ = 90.8, C₃₃ = 244, C₄₄ = 98.4.", "A polycrystal, by Hill's mean: bulk modulus 138 GPa, shear modulus 89.7 GPa, Young's modulus 221 GPa, Poisson's ratio 0.23.", "With 243 k-points on the coarse mesh in place of 128, the bulk and shear moduli are 138 and 91.3 GPa, and single strains' stiffnesses move by up to 4%.", "Held at HSE06's lattice and not its own, and with its atoms relaxed, r²SCAN gives a bulk modulus of 144 GPa and a shear modulus of 88.5 GPa."], "on_the_method": {"caveats": ["With 243 k-points on the coarse mesh in place of 128, the bulk and shear moduli are 138 and 91.3 GPa, and single strains' stiffnesses move by up to 4%."]}}, "run_times": {"this_calculation": ["r²SCAN relaxation in a fixed cell for the elastic constants, 5 runs (8 atoms, 2,000 k-points): from 24 s (3 steps) to 2.1 min (5 steps) on 16 vCPUs (Intel Xeon), summing to 6.0 min.", "HSE06 relaxation in a fixed cell for the elastic constants, 4 runs (8 atoms, 128 k-points, 3 steps): 99 s to 2.9 min each on 16 vCPUs, summing to 8.2 min.", "r²SCAN single point for the elastic constants, 8 runs (8 atoms): from 5 s (128 k-points) to 13 s (243 k-points) on 4 vCPUs (Intel Xeon), summing to 71 s.", "r²SCAN single point for the elastic constants, 2 runs (8 atoms, 2,000 k-points): 21 to 22 s each on 4 vCPUs (Intel Xeon).", "r²SCAN single point for the elastic constants, 2 runs (8 atoms, 2,000 k-points): 13 to 29 s each on 16 vCPUs.", "HSE06 single point for the elastic constants, 4 runs (8 atoms, 243 k-points): 35 s to 2.5 min each on 16 vCPUs, summing to 5.7 min.", "Together these used 5.6 vCPU-hours."]}}